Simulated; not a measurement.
{"series": "On fluorinated bixbyite In₂O₃(111), with 3.4 F per nm², AlCl(CH₃)₂ hands one CH₃ after another to one In atom", "what_changes": "the number that the atom has already", "about": "These values are gathered from the members' own records, and the series may have further members that aren't given here. A pair of members is compared in the methods that have both. The methods disagree on it if two put it in opposite orders, each by more than any stated margin, and it's otherwise too close to tell if one is within that margin. Signs are counted likewise. A percentage is null where the mean size is within the margin. Agreement between methods doesn't show that they're right.", "quantities": [{"quantity": "the barrier from the lowest earlier minimum on the surface to the saddle, in eV", "methods_and_checks": ["A model of a step in thermal atomic layer etching. Materials and reagents are varied systematically, so this pair needn't be a known or workable etch. A star marks what is bound to the surface. Each gas is the one written molecule, though some would condense or form dimers, as those of Al and Ga do strongly. Plane-wave PAW DFT on slabs in the DFT code, with no zero-point terms. A learned potential proposed the structures, r²SCAN+rVV10 converged them, and any other method is a single point on those. This sort missed our check against the temperatures at which chlorosilanes begin to exchange Cl for F on fluoride powders, which tests only an order. Over 14 cases, the path's highest point over the free reagent in r²SCAN+rVV10 put 16 of 22 like pairs (73%) in the measured order, where the mark was 75% and chance gives 50%. No other reagent or sort of surface was tested. Si(CH₃)₄, which doesn't react, lay above SiCl₄ on 5 of the 5 fluorides that have both values, where the mark was 5 of 6. No single step's measured barrier was found. RPBE has no dispersion term, so can put a state that dispersion binds, as it does a large adsorbed molecule, far too high. The methods' agreement is therefore also counted without it. A search with twice the effort and another seed led DFT to a highest saddle or a product over 0.1 eV lower in 8 of 28 repeated cases (by up to 1.19 eV), and to another sort of outcome in 3. On bare oxides alone, it found a lower one in 4 of 7. "], "members": [{"member": "0", "note": "F* + AlCl(CH₃)₂ → CH₃* + AlFCl(CH₃). Al goes to a bridging F of the same In atom. The Al–F bond is already made at the path's start, and its forming may have a barrier. In r²SCAN+rVV10 this path's own products lie 0.7 eV above the saddle. No path was converged up to one of its minima, so a higher saddle may lie there. Its own record lists a doubt. It counts from the gas bound at another site.", "r²SCAN+rVV10": 1.75, "HSE06-D3(BJ)": 1.77, "rev-vdW-DF2": 1.6, "RPBE": 1.66, "ωB97M-V": 1.74}, {"member": "1", "note": "F* + AlCl(CH₃)₂ → CH₃* + AlFCl(CH₃). Al goes to a bridging F that isn't bonded to that In atom. Once the gas had left, the ligand moved to another atom. Its starting surface may be metastable. No saddle was found on its path, and the barrier is unknown."}, {"member": "2", "note": "F* + AlCl(CH₃)₂ → CH₃* + AlFCl(CH₃). Al goes to a bridging F of the same In atom. In r²SCAN+rVV10 this path's own products lie 0.9 eV above the saddle. The forms with several ligands are from one search alone. Before this step the metal atom has already moved 2.7 Å from its site. Its starting surface may be metastable. Its own record lists a doubt. It counts from the gas bound at another site.", "HSE06-D3(BJ)": 1.62, "rev-vdW-DF2": 1.47, "RPBE": 1.34}]}, {"quantity": "the largest rise on the whole way from the reactants to the products, any desorption included, in eV", "methods_and_checks": ["A model of a step in thermal atomic layer etching. Materials and reagents are varied systematically, so this pair needn't be a known or workable etch. A star marks what is bound to the surface. Each gas is the one written molecule, though some would condense or form dimers, as those of Al and Ga do strongly. Plane-wave PAW DFT on slabs in the DFT code, with no zero-point terms. A learned potential proposed the structures, r²SCAN+rVV10 converged them, and any other method is a single point on those. This sort missed our check against the temperatures at which chlorosilanes begin to exchange Cl for F on fluoride powders, which tests only an order. Over 14 cases, the path's highest point over the free reagent in r²SCAN+rVV10 put 16 of 22 like pairs (73%) in the measured order, where the mark was 75% and chance gives 50%. No other reagent or sort of surface was tested. Si(CH₃)₄, which doesn't react, lay above SiCl₄ on 5 of the 5 fluorides that have both values, where the mark was 5 of 6. No single step's measured barrier was found. RPBE has no dispersion term, so can put a state that dispersion binds, as it does a large adsorbed molecule, far too high. The methods' agreement is therefore also counted without it. A search with twice the effort and another seed led DFT to a highest saddle or a product over 0.1 eV lower in 8 of 28 repeated cases (by up to 1.19 eV), and to another sort of outcome in 3. On bare oxides alone, it found a lower one in 4 of 7. "], "members": [{"member": "0", "note": "F* + AlCl(CH₃)₂ → CH₃* + AlFCl(CH₃). Al goes to a bridging F of the same In atom. The Al–F bond is already made at the path's start, and its forming may have a barrier. In r²SCAN+rVV10 this path's own products lie 0.7 eV above the saddle. No path was converged up to one of its minima, so a higher saddle may lie there. Its own record lists a doubt.", "r²SCAN+rVV10": 3.07, "HSE06-D3(BJ)": 3.11, "rev-vdW-DF2": 2.58, "RPBE": 1.67, "ωB97M-V": 3.02}, {"member": "1", "note": "F* + AlCl(CH₃)₂ → CH₃* + AlFCl(CH₃). Al goes to a bridging F that isn't bonded to that In atom. Once the gas had left, the ligand moved to another atom. Its starting surface may be metastable. No saddle was found on its path, and the barrier is unknown."}, {"member": "2", "note": "F* + AlCl(CH₃)₂ → CH₃* + AlFCl(CH₃). Al goes to a bridging F of the same In atom. In r²SCAN+rVV10 this path's own products lie 0.9 eV above the saddle. The forms with several ligands are from one search alone. Before this step the metal atom has already moved 2.7 Å from its site. Its starting surface may be metastable. Its own record lists a doubt. It counts from the gas bound at another site.", "HSE06-D3(BJ)": 2.49, "rev-vdW-DF2": 2.0, "RPBE": 1.34, "ωB97M-V": 2.38}]}, {"quantity": "the saddle's energy from the gas, in eV", "methods_and_checks": ["A model of a step in thermal atomic layer etching. Materials and reagents are varied systematically, so this pair needn't be a known or workable etch. A star marks what is bound to the surface. Each gas is the one written molecule, though some would condense or form dimers, as those of Al and Ga do strongly. Plane-wave PAW DFT on slabs in the DFT code, with no zero-point terms. A learned potential proposed the structures, r²SCAN+rVV10 converged them, and any other method is a single point on those. This sort missed our check against the temperatures at which chlorosilanes begin to exchange Cl for F on fluoride powders, which tests only an order. Over 14 cases, the path's highest point over the free reagent in r²SCAN+rVV10 put 16 of 22 like pairs (73%) in the measured order, where the mark was 75% and chance gives 50%. No other reagent or sort of surface was tested. Si(CH₃)₄, which doesn't react, lay above SiCl₄ on 5 of the 5 fluorides that have both values, where the mark was 5 of 6. No single step's measured barrier was found. RPBE has no dispersion term, so can put a state that dispersion binds, as it does a large adsorbed molecule, far too high. The methods' agreement is therefore also counted without it. A search with twice the effort and another seed led DFT to a highest saddle or a product over 0.1 eV lower in 8 of 28 repeated cases (by up to 1.19 eV), and to another sort of outcome in 3. On bare oxides alone, it found a lower one in 4 of 7. "], "members": [{"member": "0", "note": "F* + AlCl(CH₃)₂ → CH₃* + AlFCl(CH₃). Al goes to a bridging F of the same In atom. The Al–F bond is already made at the path's start, and its forming may have a barrier. In r²SCAN+rVV10 this path's own products lie 0.7 eV above the saddle. No path was converged up to one of its minima, so a higher saddle may lie there. Its own record lists a doubt.", "r²SCAN+rVV10": -0.6, "HSE06-D3(BJ)": -0.69, "rev-vdW-DF2": -0.37, "RPBE": 0.65, "ωB97M-V": -0.6}, {"member": "1", "note": "F* + AlCl(CH₃)₂ → CH₃* + AlFCl(CH₃). Al goes to a bridging F that isn't bonded to that In atom. Once the gas had left, the ligand moved to another atom. Its starting surface may be metastable. No saddle was found on its path, and the barrier is unknown."}, {"member": "2", "note": "F* + AlCl(CH₃)₂ → CH₃* + AlFCl(CH₃). Al goes to a bridging F of the same In atom. In r²SCAN+rVV10 this path's own products lie 0.9 eV above the saddle. The forms with several ligands are from one search alone. Before this step the metal atom has already moved 2.7 Å from its site. Its starting surface may be metastable. Its own record lists a doubt.", "r²SCAN+rVV10": -0.93, "HSE06-D3(BJ)": -1.04, "rev-vdW-DF2": -0.69, "RPBE": 0.12, "ωB97M-V": -0.94}], "agreement": {"margin": 0.03, "all methods but RPBE": {"on_each_member's_sign": {"agree": 2, "disagree": 0}, "on_each_pair's_order": {"agree": 1, "disagree": 0}}, "all methods": {"on_each_member's_sign": {"agree": 0, "disagree": 2}, "on_each_pair's_order": {"agree": 1, "disagree": 0}}, "HSE06-D3(BJ) against r²SCAN+rVV10": {"on_each_member's_sign": {"agree": 2, "disagree": 0}, "on_each_pair's_order": {"agree": 1, "disagree": 0}, "mean_difference": -0.1, "mean_absolute_difference_as_percent_of_the_mean_size": 13.1, "mean_absolute_difference_in_changes_between_members_as_percent_of_their_mean_size": 6.1}, "rev-vdW-DF2 against r²SCAN+rVV10": {"on_each_member's_sign": {"agree": 2, "disagree": 0}, "on_each_pair's_order": {"agree": 1, "disagree": 0}, "mean_difference": 0.235, "mean_absolute_difference_as_percent_of_the_mean_size": 30.7, "mean_absolute_difference_in_changes_between_members_as_percent_of_their_mean_size": 3.0}, "ωB97M-V against r²SCAN+rVV10": {"on_each_member's_sign": {"agree": 2, "disagree": 0}, "on_each_pair's_order": {"agree": 1, "disagree": 0}, "mean_difference": -0.005, "mean_absolute_difference_as_percent_of_the_mean_size": 0.7, "mean_absolute_difference_in_changes_between_members_as_percent_of_their_mean_size": 3.0}, "RPBE against r²SCAN+rVV10": {"on_each_member's_sign": {"agree": 0, "disagree": 2}, "on_each_pair's_order": {"agree": 1, "disagree": 0}, "mean_difference": 1.15, "mean_absolute_difference_as_percent_of_the_mean_size": 150.3, "mean_absolute_difference_in_changes_between_members_as_percent_of_their_mean_size": 60.6}}}, {"quantity": "the adsorption energy, in eV", "methods_and_checks": ["A model of a step in thermal atomic layer etching. Materials and reagents are varied systematically, so this pair needn't be a known or workable etch. A star marks what is bound to the surface. Each gas is the one written molecule, though some would condense or form dimers, as those of Al and Ga do strongly. Plane-wave PAW DFT on slabs in the DFT code, with no zero-point terms. A learned potential proposed the structures, r²SCAN+rVV10 converged them, and any other method is a single point on those. This sort missed our check against the temperatures at which chlorosilanes begin to exchange Cl for F on fluoride powders, which tests only an order. Over 14 cases, the path's highest point over the free reagent in r²SCAN+rVV10 put 16 of 22 like pairs (73%) in the measured order, where the mark was 75% and chance gives 50%. No other reagent or sort of surface was tested. Si(CH₃)₄, which doesn't react, lay above SiCl₄ on 5 of the 5 fluorides that have both values, where the mark was 5 of 6. No single step's measured barrier was found. RPBE has no dispersion term, so can put a state that dispersion binds, as it does a large adsorbed molecule, far too high. The methods' agreement is therefore also counted without it. A search with twice the effort and another seed led DFT to a highest saddle or a product over 0.1 eV lower in 8 of 28 repeated cases (by up to 1.19 eV), and to another sort of outcome in 3. On bare oxides alone, it found a lower one in 4 of 7. "], "members": [{"member": "0", "note": "F* + AlCl(CH₃)₂ → CH₃* + AlFCl(CH₃). The gas is bound as an adduct, by its Al to the surface's F. Its own record lists a doubt.", "r²SCAN+rVV10": -2.35, "HSE06-D3(BJ)": -2.46, "rev-vdW-DF2": -1.96, "RPBE": -1.02, "ωB97M-V": -2.33}, {"member": "1", "note": "F* + AlCl(CH₃)₂ → CH₃* + AlFCl(CH₃). The gas is bound as an adduct, by its Al to the surface's F. Once the gas had left, the ligand moved to another atom. Its starting surface may be metastable. Its own record lists a doubt.", "HSE06-D3(BJ)": -2.48, "rev-vdW-DF2": -2.04, "RPBE": -1.15}, {"member": "2", "note": "F* + AlCl(CH₃)₂ → CH₃* + AlFCl(CH₃). The gas is bound as an adduct, by its Al to the surface's F. The forms with several ligands are from one search alone. Before this step the metal atom has already moved 2.7 Å from its site. Its starting surface may be metastable. Its own record lists a doubt.", "HSE06-D3(BJ)": -2.66, "rev-vdW-DF2": -2.16, "RPBE": -1.22}]}, {"quantity": "the reaction energy, in eV", "methods_and_checks": ["A model of a step in thermal atomic layer etching. Materials and reagents are varied systematically, so this pair needn't be a known or workable etch. A star marks what is bound to the surface. Each gas is the one written molecule, though some would condense or form dimers, as those of Al and Ga do strongly. Plane-wave PAW DFT on slabs in the DFT code, with no zero-point terms. A learned potential proposed the structures, r²SCAN+rVV10 converged them, and any other method is a single point on those. This sort missed our check against the temperatures at which chlorosilanes begin to exchange Cl for F on fluoride powders, which tests only an order. Over 14 cases, the path's highest point over the free reagent in r²SCAN+rVV10 put 16 of 22 like pairs (73%) in the measured order, where the mark was 75% and chance gives 50%. No other reagent or sort of surface was tested. Si(CH₃)₄, which doesn't react, lay above SiCl₄ on 5 of the 5 fluorides that have both values, where the mark was 5 of 6. No single step's measured barrier was found. RPBE has no dispersion term, so can put a state that dispersion binds, as it does a large adsorbed molecule, far too high. The methods' agreement is therefore also counted without it. A search with twice the effort and another seed led DFT to a highest saddle or a product over 0.1 eV lower in 8 of 28 repeated cases (by up to 1.19 eV), and to another sort of outcome in 3. On bare oxides alone, it found a lower one in 4 of 7. "], "members": [{"member": "0", "note": "F* + AlCl(CH₃)₂ → CH₃* + AlFCl(CH₃). Its own record lists a doubt.", "r²SCAN+rVV10": 0.07, "HSE06-D3(BJ)": -0.03, "rev-vdW-DF2": -0.04, "RPBE": 0.13, "ωB97M-V": 0.03}, {"member": "1", "note": "F* + AlCl(CH₃)₂ → CH₃* + AlFCl(CH₃). Once the gas had left, the ligand moved to another atom. A first search with the ligand held on the reacting atom put it 2.0 eV higher in r²SCAN+rVV10. Its starting surface may be metastable. Its own record lists a doubt.", "r²SCAN+rVV10": -0.31, "HSE06-D3(BJ)": -0.42, "rev-vdW-DF2": -0.4, "RPBE": -0.25, "ωB97M-V": -0.34}, {"member": "2", "note": "No reliable value was found."}], "agreement": {"margin": 0.03, "all methods but RPBE": {"on_each_member's_sign": {"agree": 1, "disagree": 1}, "on_each_pair's_order": {"agree": 1, "disagree": 0}}, "all methods": {"on_each_member's_sign": {"agree": 1, "disagree": 1}, "on_each_pair's_order": {"agree": 1, "disagree": 0}}, "HSE06-D3(BJ) against r²SCAN+rVV10": {"on_each_member's_sign": {"agree": 1, "disagree": 0, "too_close_to_tell": 1}, "on_each_pair's_order": {"agree": 1, "disagree": 0}, "mean_difference": -0.105, "mean_absolute_difference_as_percent_of_the_mean_size": 55.3, "mean_absolute_difference_in_changes_between_members_as_percent_of_their_mean_size": 2.6}, "rev-vdW-DF2 against r²SCAN+rVV10": {"on_each_member's_sign": {"agree": 1, "disagree": 1}, "on_each_pair's_order": {"agree": 1, "disagree": 0}, "mean_difference": -0.1, "mean_absolute_difference_as_percent_of_the_mean_size": 52.6, "mean_absolute_difference_in_changes_between_members_as_percent_of_their_mean_size": 5.3}, "ωB97M-V against r²SCAN+rVV10": {"on_each_member's_sign": {"agree": 1, "disagree": 0, "too_close_to_tell": 1}, "on_each_pair's_order": {"agree": 1, "disagree": 0}, "mean_difference": -0.035, "mean_absolute_difference_as_percent_of_the_mean_size": 18.4, "mean_absolute_difference_in_changes_between_members_as_percent_of_their_mean_size": 2.6}, "RPBE against r²SCAN+rVV10": {"on_each_member's_sign": {"agree": 2, "disagree": 0}, "on_each_pair's_order": {"agree": 1, "disagree": 0}, "mean_difference": 0.06, "mean_absolute_difference_as_percent_of_the_mean_size": 31.6, "mean_absolute_difference_in_changes_between_members_as_percent_of_their_mean_size": 0.0}}}]}